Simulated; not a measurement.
{"formula": "RuIr3Cu2B3", "space_group": "Amm2", "property": "magnetic moments under pressure", "method": {"name": "r²SCAN, from cells of slightly less and more volume with the shape and atoms relaxed, at 0 K", "program": "dft", "known_error": "In our tests of r²SCAN on three strongly magnetic metals, the net moment's fall with pressure was within 12% of the measured one in two of them, but three times too small in YFe₂, and in 29 crystals whose d ln m/d ln V was 1 or more, another meta-GGA found no magnetic order in half, and typically differed by a factor of two in the rest."}, "notes": ["The values leave out spin–orbit coupling."], "caution": "The crystal's structure or ground state is in some doubt; see the notes after the results.", "structure": {"cell": {"a": 2.811, "b": 2.823, "c": 25.291}, "sites": [["Ru", "2a", 0, 0, 0], ["Ir", "2a", 0, 0, 0.3997], ["Ir", "2b", 0.5, 0, 0.0999], ["Ir", "2b", 0.5, 0, 0.7001], ["Cu", "2a", 0, 0, 0.2715], ["Cu", "2b", 0.5, 0, 0.8276], ["B", "2a", 0, 0, 0.164], ["B", "2b", 0.5, 0, 0.5371], ["B", "2b", 0.5, 0, 0.9335]], "relaxed_in": "r²SCAN", "starting_structure": "a calculated one, made by putting other elements into a structure from the Materials Project or the Crystallography Open Database and relaxing it with the learned potential PET-OMat"}, "values": {"log_moment_slope_with_log_volume": null, "hydrostatic_bulk_modulus_GPa": 258}, "ground_state": {"method": "r²SCAN", "program": "dft", "energy_above_hull_meV_per_atom": 19, "magnetic_order": "ferromagnetic", "kind_of_order_is_decided_in_this_method": false}, "notes_on_the_results": {"notes": ["With 2% less and more volume (steps of 0.02 in ln V), and the shape and atoms relaxed, in the same magnetic order, the pressure changes by +5.45 and −4.87 GPa, which is a bulk modulus of 258 GPa. Each 1% of volume changes a by 0.23%, b by 0.26% and c by 0.51%.", "The moments are too weak for a slope, at 0.023 μB per atom. From the squeezed cell to the stretched one, the integral of the spin density's size is 0.020, 0.023 and 0.025 μB per atom.", "The remaining notes are on the crystal's structure and ground state.", "The magnetic order is undecided, since the lowest states are too close to rank with confidence. DFT often gives a metal weak moments that the real one lacks, so this one's may not be real.", "The moments vanish in a run with spin–orbit coupling, so the magnetic order that is given may exist only without it."]}, "run_times": {"this_property": ["r²SCAN relaxation in a fixed cell, 6 runs (9 atoms, 864 k-points, spin-polarised): from 37 s (2 steps) to 2.1 min (4 steps) on 16 vCPUs, summing to 6.6 min."]}}